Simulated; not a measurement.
{"formula": "Ti12In3Ga", "space_group": "P4/mmm", "property": "orbital make-up of the electronic states", "method": {"name": "r²SCAN, with Löwdin's projections of the states", "program": "our DFT code", "known_error": "In our tests on 61 crystals, our DFT code and VASP agreed within 0.05 eV on a centre and 1 point on a share nine times in ten, but another choice of orbitals often changes a share by 10 to 60% of itself, and typically moves a centre by 0.1 eV, or by 0.3 for an early metal's d and 0.7 for a metal's p."}, "notes": ["Our DFT code projects the states on free atoms' orbitals, made orthogonal by Löwdin's method, and our own script averages over energy, so counts and shares are approximate.", "The remaining notes are on the crystal's structure and ground state.", "r²SCAN can give a metal moments that are too large, or that the real one lacks, and can choose the wrong order."], "structure": {"cell": {"a": 4.18, "c": 16.681}, "sites": [["Ti", "1a", 0, 0, 0], ["Ti", "1b", 0, 0, 0.5], ["Ti", "2g", 0, 0, 0.2568], ["Ti", "4i", 0, 0.5, 0.1279], ["Ti", "4i", 0, 0.5, 0.3829], ["In", "1c", 0.5, 0.5, 0], ["In", "2h", 0.5, 0.5, 0.2551], ["Ga", "1d", 0.5, 0.5, 0.5]], "relaxed_in": "r²SCAN", "starting_structure": "a calculated one from the Alexandria database"}, "values": {"filled_shells": null, "shares_at_the_fermi_level_percent": null}, "ground_state": {"method": "r²SCAN", "program": "our DFT code", "energy_above_hull_meV_per_atom": 12, "magnetic_order": "ferromagnetic"}, "notes_on_the_results": {"notes": ["A run for this analysis departs from the ground state's: a moment differs by 2.47 μB. So one of the two isn't converged, or they are in different states. For that reason its figures, which follow, don't count as the crystal's values. Filled states per atom, of the shells that this analysis covers, with their centre, and in brackets their mean energies around the 10% and the 90% mark: Ti 3d, 2.9 electrons at −1.39 eV (−3.24 to −0.29); In 5s, 1.2 electrons at −6.39 eV (−7.60 to −3.82); In 5p, 2.8 electrons at −2.49 eV (−4.57 to −1.06); Ga 4s, 1.2 electrons at −6.96 eV (−7.97 to −4.47); Ga 4p, 2.8 electrons at −2.51 eV (−4.41 to −1.13). Energies are from the Fermi level, and states are counted down to −17 eV. A shell may have gaps between its marks, and a little weight in a distant band can pull either one far out.", "A run for this analysis departs from the ground state's: a moment differs by 2.47 μB. So one of the two isn't converged, or they are in different states. For that reason its figures, which follow, don't count as the crystal's values. States at the Fermi level, per eV and per atom of each element: Ti 3d 0.684, In 5s 0.007, In 5p 0.130, Ga 4s 0.008 and Ga 4p 0.191. So the states there are 86% Ti 3d, 4% In 5p, 2% Ga 4p and 8% in other orbitals. All the states, of both spins, per eV and atom: 0.599 at the Fermi level. Below it they average 0.830 over 0.3 eV and 0.953 over 1.5 eV, and above it 0.884 and 1.081. Within 1.5 eV of the Fermi level, and averaged over about 0.1 eV, that density is highest (1.58) at the lower end of that range. It is lowest (0.60) at the Fermi level."]}, "run_times": {"this_property": ["Our DFT code, r²SCAN single point with density of states (16 atoms, 243 k-points, 1,024-point k-mesh for the density of states, spin-polarised): 1.7 min on 16 vCPUs (AMD EPYC).", "Our DFT code, r²SCAN single point with density of states (16 atoms, 676 k-points, 1,024-point k-mesh for the density of states, spin-polarised): 12 min on 32 vCPUs (AMD EPYC).", "Together these used 6.6 vCPU-hours."]}}